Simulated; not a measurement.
{"formula": "Ba2Ge5Si3O18", "space_group": "P-6", "property": "Seebeck coefficient against doping and temperature", "of": {"carriers": "electrons"}, "method": {"name": "Boltzmann equation at a constant relaxation time, on HSE06's bands with spin–orbit coupling, as our own script fitted them to its levels and r²SCAN's", "program": "The DFT code and BoltzTraP2 26.3.1", "known_error": "In our only tests with gaps over 1 eV in r²SCAN, on three oxides and TiCoSb, whose gaps reach 2.2 eV, it fell short of all 14 measured coefficients, typically by a third. Our checks add no k-points between the lines that a note describes, so a value can occasionally be off by several times what they show, above all where many bands cross near an edge, as in a supercell."}, "notes": ["Each mass is that of one parabolic band with as many electrons and the same conductivity or Seebeck coefficient.", "The values without an axis are for grains of all orientations side by side.", "While one sign of carrier conducts, the coefficient depends on how the relaxation time changes with energy, and not on its length. The second set of values has scattering in proportion to the density of states, which in doped crystals missed measurements by more, nearly always falling short, and sometimes had the wrong sign.", "The highest power factor is sought among the dopings of 10¹⁷ to 10²¹ per cm³ that give the coefficient the carriers' own sign, and leave the Fermi level within 0.5 eV of the gap.", "Doping only moves the Fermi level in the static crystal's bands, which is crude at 10²¹ per cm³. Phonon drag and polarons are left out, and whether the crystal can be so doped or so heated isn't calculated.", "The remaining notes are on the crystal's structure and ground state.", "The gap in r²SCAN is typically 20 to 30% too narrow, by our tests."], "caution": "Some of these results are doubtful; see the notes after them.", "values": {"net_doping_per_cm3": [1e+18, 1e+19, 1e+20, 1e+21], "seebeck_coefficient_microvolt_per_K": {"300 K": [-398, -208, -66, null], "600 K": [-489, -294, -121, null], "900 K": [-542, -346, -162, null]}, "seebeck_coefficient_with_scattering_by_density_of_states_microvolt_per_K": {"300 K": [-352, -166, -40, null], "600 K": [-439, -245, -80, null], "900 K": [-489, -293, -113, null]}, "seebeck_coefficient_by_axis_microvolt_per_K": {"a": {"300 K": [-399, -209, -68, null], "600 K": [-491, -296, -124, null], "900 K": [-547, -351, -168, null]}, "c": {"300 K": [-397, -207, -64, null], "600 K": [-484, -289, -114, null], "900 K": [-531, -334, -146, null]}}, "conductivity_over_relaxation_time_1e18_per_ohm_m_s": {"300 K": [0.057, 0.57, 5.3, null], "600 K": [0.055, 0.55, 5.2, null], "900 K": [0.052, 0.52, 4.9, null]}, "conductivity_over_relaxation_time_by_axis_1e18_per_ohm_m_s": {"a": {"300 K": [0.058, 0.58, 5.5, null], "600 K": [0.056, 0.56, 5.4, null], "900 K": [0.054, 0.54, 5.2, null]}, "c": {"300 K": [0.056, 0.55, 5.0, null], "600 K": [0.052, 0.52, 4.8, null], "900 K": [0.048, 0.48, 4.4, null]}}, "fermi_level_above_the_conduction_band_bottom_eV": {"300 K": [-0.05, 0.01, 0.15, null], "600 K": [-0.16, -0.04, 0.14, null], "900 K": [-0.3, -0.11, 0.11, null]}, "conductivity_mass_in_electron_masses": {"300 K": [0.49, 0.49, 0.53, null], "600 K": [0.51, 0.52, 0.55, null], "900 K": [0.54, 0.54, 0.57, null]}, "seebeck_mass_in_electron_masses": {"300 K": [0.48, 0.48, 0.49, null], "600 K": [0.48, 0.48, 0.49, null], "900 K": [0.49, 0.49, 0.49, null]}, "highest_power_factor_over_relaxation_time_1e10_W_per_m_K2_s": {"300 K": 2.8, "600 K": 7.6, "900 K": 13}, "doping_at_that_power_factor_per_cm3": {"300 K": 3e+19, "600 K": 8e+19, "900 K": 1e+20}, "seebeck_coefficient_at_that_power_factor_microvolt_per_K": {"300 K": -131, "600 K": -138, "900 K": -146}, "gap_of_these_bands_eV": 5.33}, "structure": {"cell": {"a": 6.692, "c": 9.763}, "sites": [["Ba", "2g", 0, 0, 0.2532], ["Ge", "2h", "1/3", "2/3", 0.2579], ["Ge", "3j", 0.4496, 0.0247, 0], ["Si", "3k", 0.457, 0.4153, 0.5], ["O", "3j", 0.3845, 0.2518, 0], ["O", "3k", 0.4105, 0.1481, 0.5], ["O", "6l", 0.0987, 0.6666, 0.3628], ["O", "6l", 0.1152, 0.4237, 0.1487]], "relaxed_in": "r²SCAN", "starting_structure": "a calculated one from the Materials Project"}, "ground_state": {"method": "r²SCAN", "program": "dft", "energy_above_hull_meV_per_atom": 12, "magnetic_order": "none"}, "notes_on_the_results": {"notes": ["The bands are r²SCAN's, corrected by a fit to HSE06's own levels at 36 k-points. Near the edges the fit misses a point that is left out of it by about 2 meV, on average.", "The bands have a gap of 5.33 eV, against a gap of 4.16 eV in r²SCAN with spin–orbit coupling.", "Within 0.3 eV of their bottom, the conduction bands have minima at Γ (one valley).", "The sums count the calculated bands' states within 1.2 eV of the band edges, with BoltzTraP2's limit on the Fermi function's argument (fd._FD_XMAX) set to 60. For the second set, our script finds the mean squared velocity at each energy in bins of 0.005 meV, on up to eight randomly shifted k-meshes.", "BoltzTraP2 interpolated the bands from 243 k-points that symmetry leaves distinct, and misses further points near the edges by about 1 meV. The crystal's lattice planes lie up to 9.8 Å apart, so each k-point near a band edge was put on a line of 16 across the zone, at right angles to those planes. As a check, the sums were repeated with lines of half as many, and with a Fourier series that is smoother from one line to the next, each time with other random shifts. That changes the given tables of Seebeck coefficients and conductivities by 1% or less, with a coefficient's size taken as at least 86 μV/K and at most 500.", "A null Seebeck coefficient at one doping is where the Fermi level would lie over 0.5 eV beyond the gap, which wasn't calculated."]}, "run_times": {"this_property": ["r²SCAN+SOC single point with band energies, 5 runs (28 atoms, 48 k-points): from 23 s (bands at 3 k-points) to 2.8 min (bands at 57 k-points) on 16 vCPUs (Intel Xeon), summing to 7.0 min.", "Gaussian-process model of a hybrid's correction to the bands, 3 runs: 1 to 2 s each on 4 vCPUs (AMD EPYC), summing to 4 s.", "HSE06+SOC single point with band energies, 5 runs (28 atoms, 18 k-points, bands at 6 k-points, light settings): 4.7 to 6.0 min each on 32 vCPUs (Intel Xeon), summing to 26 min.", "r²SCAN+SOC single point with band energies, 3 runs (28 atoms, 48 k-points, bands at 56 k-points): 1.9 to 2.6 min each on 16 vCPUs (Intel Xeon), summing to 6.6 min.", "BoltzTraP2, band interpolation and Boltzmann transport, 3 runs (28 atoms, 28 bands): from 37 s (243 irreducible k-points) to 40 s (143 irreducible k-points) on 4 vCPUs (Intel Xeon), summing to 1.9 min.", "BoltzTraP2, band interpolation and search for valleys (28 atoms, 28 bands, 81 irreducible k-points): 3 s on 4 vCPUs (Intel Xeon).", "Together these used 18 vCPU-hours."]}}